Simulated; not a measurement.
{"step": "Ta(CH3)3Cl2* → Ta(CH3)2Cl2* + CH3*", "covered_by": "CH3CH(CH2)CH3*, 5 in the cell, or 3.6 a nm²", "abbreviations": {"CH3CH(CH2)CH3": "isobutyl, C4H9"}, "face": "Al₃Ta(110)", "about": "Part of a network of reactions for the thermal atomic layer deposition of Al3Ta on itself. The slab was cut from the crystal at rev-vdW-DF2's lattice (a = 3.846, c = 8.550 Å), and is 8.1 Å thick, with its lowest 57% of atoms held and Al outermost. In rev-vdW-DF2 it had the lowest surface energy of 23 endings of 9 low-index faces that aren't polar, each in its smallest cell, at chemical potentials midway between those of the film's equilibria with its two neighbouring solids. In rev-vdW-DF2's tests of this slab with Cl, CO and an adatom, a finer k-mesh than the energies' moved an energy of adsorption by up to 0.01 eV (0.7%), a wider cell (where the site was the same) by 0.01 eV (0.6%), and more held layers by 0.04 eV (2.3%), where the percentages are of those energies' mean size.", "method": "Plane-wave PAW DFT in our DFT code. rev-vdW-DF2 made the structures and vibrations, from starts that learned potentials proposed, and r²SCAN+rVV10, optB88-vdW and RPBE are single points on those structures. optB88-vdW is close kin to rev-vdW-DF2, so their agreement shows little. RPBE has no dispersion, so it binds large fragments too weakly, to the slab and to each other. A star marks what is adsorbed. Energies are electronic, with no zero-point energy unless they say so. PET-MAD ran with D3 dispersion. The slab is Al66Ta18, with its lowest 48 atoms held, in a cell of 1.40 nm² by 30 Å, with a dipole correction. Its k-mesh is 2×2 shifted for structures and 3×3 for energies, which are extrapolated from a Gaussian smearing of 0.2 eV. Each energy had a search for lower electronic states. rev-vdW-DF2's also tested for a magnet, and the other methods have spin only where it found one. In a bond or a structure the slab's atoms are marked (s) and the layer's (l), and z is from the slab's highest atom under the layer alone. Atoms count as bonded within 1.22 times the sum of their covalent radii plus 0.1 Å, and hollows of different stacking aren't told apart. Wavenumbers are with the slab held still, so by the reduced mass the stretch of a bond to one of its atoms is too low, by up to about half where that atom is much the lighter. The layer is held still too, so the stretch of a heavy atom's bond to one of its light atoms can be several times too low. The layer's copies are spectators, and whatever the equation names is added to them. Every structure has that same count, which stay whole on the slab but are arranged anew, and its energy is taken against the layer alone, as its own search arranged it, which needn't be the lowest way. What is added can squeeze the spectators into the rest of a small cell, which can cost more than on a wide face at this coverage. Only a metal atom that is added, bare or in a complex, may bond to spectators, and not if one of its ligands is their like. Any other bond to one counts as another species, and so as another step. Whether such a layer would form, or last at a process's temperature, isn't tested here. Each reactant and product is at its lowest found, in a cell of its own with the whole layer. But Ta(CH3)3Cl2* was sought by landing the free molecule, so a lower form may lie behind a barrier. A path may pass through such a form, and the values still count from the given one.", "the_layer_alone_in_rev-vdW-DF2": {"copies_by_their_bonds": {"C to 1 Al": 5}}, "search": "The learned potential PET-MAD began 18 scans and 40 guesses with the bonds half made, tried tops in 208 further arrangements of the spectators, and refined the lowest. DFT tried 2 of its lowest paths, and a lower one may exist. Moves between sites, of the spectators too, are taken to be faster than the step.", "known_errors": ["Against 15 barriers of small molecules on Ru, Rh, Ir and NiAl, derived from measurements (three are those of functionals that match molecular beams, one of them RPBE), the mean absolute error was 0.41 eV (46% of the mean size) in rev-vdW-DF2, 0.50 (55%) in r²SCAN+rVV10, 0.35 (39%) in optB88-vdW and 0.16 (18%) in RPBE. On average rev-vdW-DF2 put the 7 from the gas 0.56 eV (77%) too low, the 5 splittings on the surface 0.29 eV (31%) too low and the 3 recombinations 0.28 eV (22%) too high. In rev-vdW-DF2, 29 differences between them of over 0.2 eV (0.87 on average) were 58% off, and 86% had the right sign. So rev-vdW-DF2 missed our pass mark (0.2 eV and 25%, with differences under 50% off and 85% right in sign). RPBE met it. Trends between faces are barely tested. No measured case had a halogen, a precursor or a large ligand, or was on Mo or a silicide.", "In all 26 whole reactions that were checked against tabulated enthalpies (of metal halides, carbonyls and RuO₄), all four methods put the way from the gaseous precursor to the film too far uphill, by a mean 1.6 to 1.9 eV a molecule (47% to 57% of the mean size). Their spread doesn't show this error, and how it's shared among the steps is unknown.", "That check is of clean faces. Among spectators only two values were checked, water's binding among O on Ru and CO's barrier to burning among O on Rh (with 0.44 of a layer, against the measured 0.5), and the mean absolute error was 0.18 eV (20% of the mean size) in rev-vdW-DF2, 0.33 (37%) in r²SCAN+rVV10, 0.18 (21%) in optB88-vdW and 0.27 (30%) in RPBE. These are too few for a pass.", "A lower arrangement may exist. A fragment that is no step's reactant has seldom had such a start.", "Of 161 random states and tops on covered faces, a search twice as long from another seed found one lower by over 0.1 eV for 29 (18%), by 1.12 eV at most, and only a higher one for 25. It found one for 1 of the 2 that had none.", "In 14 random cases with no spin in the narrower cells, VASP's r²SCAN+rVV10 gave the saddles' heights over their two ends within 0.008 eV of this program's on average (1.0% of their mean size), and 0.04 eV at worst."], "outcome": "The top is a saddle that was converged on DFT's forces, with a negative curvature along its mode. DFT relaxations from its two sides gave the structures before and after it. Those could stop at 0.05 eV/Å, so either may be a shelf and no true minimum.", "top_above_the_reactants_eV": {"covered": {"rev-vdW-DF2": 1.18, "r²SCAN+rVV10": 1.16, "optB88-vdW": 1.18, "RPBE": 1.81, "range": "0.65 eV, 49% of their mean size (0.02 eV without RPBE)"}, "clean": {"rev-vdW-DF2": 0.34, "r²SCAN+rVV10": 0.39, "optB88-vdW": 0.38, "RPBE": 0.87}}, "top_above_the_free_molecule_eV": {"covered": {"rev-vdW-DF2": 0.74, "r²SCAN+rVV10": 0.65, "optB88-vdW": 0.48, "RPBE": 2.48, "range": "2.00 eV, 184% of their mean size (0.26 eV without RPBE)", "signs": "agree"}, "clean": {"rev-vdW-DF2": -0.23, "r²SCAN+rVV10": -0.17, "optB88-vdW": -0.28, "RPBE": 1.06}}, "rise_of_the_top_from_the_clean_face_eV": {"rev-vdW-DF2": 0.97, "r²SCAN+rVV10": 0.82, "optB88-vdW": 0.76, "RPBE": 1.42, "range": "0.66 eV, 66% of their mean size (0.21 eV without RPBE)", "signs": "agree"}, "rates": {"about": "By transition-state theory, at kT/h over the highest in free energy of the top and the two sides, with no tunnelling, diffusion or count of equivalent paths. Where two fragments meet, a constant is per site, and is to be multiplied by both coverages. The adsorbate's atoms vibrate harmonically on a rigid slab, with imaginary modes and those under 50 cm⁻¹ raised to that, which understates the entropy of what is loosely bound. They leave out the layer's own vibrations and the entropy of its arrangements. The products apart have no energy here, so no rise to them is counted.", "°C": [200, 300, 400], "forward": {"rev-vdW-DF2_zero_point_change_to_the_top_eV": -0.02, "rev-vdW-DF2_prefactor_over_the_top_at_300_°C_per_s": "5.8e+11", "log10_rate_constant_per_s": {"rev-vdW-DF2": [-0.6, 1.6, 3.1], "r²SCAN+rVV10": [-0.3, 1.8, 3.3], "optB88-vdW": [-0.6, 1.6, 3.1], "RPBE": [-7.3, -4.0, -1.6], "range": [7.0, 5.8, 4.9], "range_without_RPBE": [0.3, 0.2, 0.2]}}, "from_the_gas": {"about": "Of an ideal gas that is trapped at every collision, and then either leaves or takes this step, on 15 sites a nm². It assumes a free way to where the path begins, which may be a ready hole in the layer, so the real chance may be orders of magnitude lower.", "collisions_per_site_and_s_at_10_Pa": [4700.0, 4300.0, 3900.0], "log10_chance_per_collision_if_the_way_in_is_free": {"rev-vdW-DF2": [-14.0, -12.5, -11.3], "r²SCAN+rVV10": [-13.0, -11.7, -10.7], "optB88-vdW": [-11.3, -10.2, -9.4], "RPBE": [-32.6, -27.8, -24.4], "range": [21.3, 17.6, 15.0], "range_without_RPBE": [2.7, 2.3, 1.9]}}}, "in_rev-vdW-DF2": {"apart": {"Ta(CH3)3Cl2*": "it lies clear of the slab"}, "along_the_path": {"before": {"eV_against_the_top_on_the_structures_mesh": -1.1, "parting_Ta1–C6_Å": 2.14, "bonded": "it lies clear of the slab"}, "top": {"eV_against_the_top_on_the_structures_mesh": 0.0, "parting_Ta1–C6_Å": 2.87, "bonded": "C to 1 Al"}, "after": {"eV_against_the_top_on_the_structures_mesh": -0.15, "parting_Ta1–C6_Å": 4.4, "bonded": "C to 1 Al"}}, "at_the_top": {"bonds_to_the_slab_Å": {"C6–Al(s)": [2.13]}, "own_bonds_Å": {"Ta1–C2": 2.11, "Ta1–C10": 2.14, "Ta1–Cl14": 2.29, "Ta1–Cl15": 2.3}, "bader_charge_e": -0.35, "bader_charges_e": {"Ta1": 2.11, "C2": -0.47, "C6": -0.69, "C10": -0.42, "Cl14": -0.55, "Cl15": -0.54}, "work_function_eV": {"the_layer_alone": 4.43, "with_it": 3.93}, "moment_of_the_cell_μB": 0.46, "wavenumbers_cm-1": "53i 29 42 48 69 80 100 108 116 155 174 180 184 198 217 235 286 359 372 495 521 535 547 581 618 719 727 825 1153 1166 1352 1360 1361 1364 1373 1373 2902 2914 2947 2975 2986 2995 3008 3076 3099", "to_the_nearest_spectators_Å": ["Cl14–H(l) 2.56", "H9–C(l) 2.69", "Ta1–H(l) 2.86"], "structure_Å": "Ta1 0.00 0.00 4.93; C2 0.37 -1.81 5.95; H3 1.06 -2.47 5.39; H4 -0.58 -2.35 6.10; H5 0.81 -1.60 6.94; C6 0.49 -0.30 2.12; H7 1.32 0.38 2.32; H8 -0.50 0.16 2.24; H9 0.58 -1.29 2.57; C10 -0.65 1.27 6.52; H11 -0.79 2.31 6.18; H12 -1.59 0.91 6.96; H13 0.13 1.28 7.30; Cl14 2.11 0.89 5.03; Cl15 -2.17 -0.18 4.21; Al(s) 0.54 -0.62 0.02; H(l) 3.92 1.23 3.24; C(l) 2.54 -3.11 2.84; H(l) -1.17 2.21 3.54"}}, "notes": ["Ta(CH3)3Cl2* is bound differently on the clean face (Cl to 1 Al), so the two faces' values are of unlike states.", "On the clean face, the reactants are still whole on both sides of the saddle, so it only changes how they're bound. ", "The two faces' tops are bound in unlike ways, so their difference includes a change of path.", "In RPBE the reactant lies above the free molecule at this structure, so barriers and rates from that state mean little there."], "run_times": ["a search for a fragment's layers with the learned potential PET-MAD (214 atoms): 9,356 s on 16 vCPUs (AMD EPYC).", "anneals by molecular dynamics, and relaxations with a learned potential, and not DFT (149 atoms): 115 s on one shared H100.", "relaxations with a learned potential, and not DFT (149 atoms): 2 s on one shared H100.", "rev-vdW-DF2 relaxation of a slab in our DFT code, 5 runs (149 atoms): 161 to 387 s each on 16 vCPUs (AMD EPYC, Intel Xeon).", "rev-vdW-DF2 single point on a slab in our DFT code, with a search for lower electronic states, 3 runs (149 atoms): 29 to 351 s each on 16 vCPUs (AMD EPYC).", "a search for a fragment's poses with the learned potential PET-MAD (99 atoms): 643 s on 16 vCPUs (AMD EPYC).", "a search for a step's saddles with the learned potential PET-MAD, 2 runs (99 to 164 atoms): 2,497 to 6,776 s each on 16 vCPUs (AMD EPYC, Intel Xeon).", "a search for a fragment's poses among spectators with the learned potential PET-MAD (164 atoms): 1,244 s on 16 vCPUs (Intel Xeon).", "rev-vdW-DF2 search for a saddle and its ends in our DFT code, with the learned potential PET-MAD choosing the steps (164 atoms): 2,929 s on 16 vCPUs (Intel Xeon).", "r²SCAN+rVV10 single point on a slab in our DFT code, with a search for lower electronic states (149 atoms): 434 s on 16 vCPUs (Intel Xeon).", "optB88-vdW single point on a slab in our DFT code, with a search for lower electronic states (149 atoms): 78 s on 16 vCPUs (AMD EPYC).", "RPBE single point on a slab in our DFT code, with a search for lower electronic states (149 atoms): 84 s on 16 vCPUs (Intel Xeon).", "rev-vdW-DF2 single point on a slab in our DFT code, with a search for lower electronic states (164 atoms): 235 s on 32 vCPUs (Intel Xeon).", "r²SCAN+rVV10 single point on a slab in our DFT code, with a search for lower electronic states (164 atoms): 329 s on 32 vCPUs (Intel Xeon).", "optB88-vdW single point on a slab in our DFT code, with a search for lower electronic states (164 atoms): 398 s on 32 vCPUs (AMD EPYC).", "RPBE single point on a slab in our DFT code, with a search for lower electronic states (164 atoms): 206 s on 32 vCPUs (Intel Xeon).", "rev-vdW-DF2 force constants of an adsorbate by finite differences in our DFT code, 3 runs (164 atoms): 1,479 to 4,085 s each on 16 vCPUs (Intel Xeon)."]}